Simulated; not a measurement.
{"formula": "C10H18N4O4S3", "space_group": "P-1", "property": "effective masses", "method": {"name": "r²SCAN+rVV10 without spin–orbit coupling or phonons, as the bare bands' conductivity masses, averaged over each edge's carriers at 300 K", "program": "The DFT code and BoltzTraP2 26.3.1"}, "notes": ["A carrier's mass is the harmonic mean over directions.", "The distance to the next band is the least at one k-point, among the states within 0.1 eV of the edge.", "Coordinates of k are in the reciprocal axes of the conventional cell.", "The remaining notes are on the crystal's structure and ground state.", "In a crystal of molecules, the gap in r²SCAN+rVV10 was typically 35 to 45% narrower than by G₀W₀ in our tests."], "values": {"electron_mass_mₑ": 3.8, "electron_masses_by_direction_mₑ": {"at 2° from a": 1.7, "along b": 5.7, "normal to the ab plane": 40}, "electron_density_of_states_mass_mₑ": 5.2, "effective_density_of_conduction_states_at_300_K_per_cm3": 3e+20, "conduction_bottom_at": "zone-boundary point k = (0, 0.5, 0)", "distance_to_the_next_conduction_band_eV": 0.03, "hole_mass_mₑ": 4.3, "hole_masses_by_direction_mₑ": {"at 10° from a": 1.9, "at 12° from b": 7.7, "at 6° from the normal to the ab plane": 25}, "hole_density_of_states_mass_mₑ": 4.0, "effective_density_of_valence_states_at_300_K_per_cm3": 2e+20, "valence_top_at": "Γ", "distance_to_the_next_valence_band_eV": 0.0}, "structure": {"cell": {"a": 5.627, "b": 11.078, "c": 13.908, "alpha": 113.97, "beta": 102.62, "gamma": 89.79}, "sites": [["C", "2i", 0.017, 0.1583, 0.4896], ["C", "2i", 0.1508, 0.334, 0.9902], ["C", "2i", 0.1296, 0.9317, 0.734], ["C", "2i", 0.2399, 0.4202, 0.3732], ["C", "2i", 0.1804, 0.8984, 0.055], ["C", "2i", 0.239, 0.0919, 0.463], ["C", "2i", 0.2124, 0.7805, 0.9586], ["C", "2i", 0.2699, 0.7259, 0.3063], ["C", "2i", 0.4493, 0.3087, 0.2321], ["C", "2i", 0.4513, 0.3512, 0.8103], ["H", "2i", -0.0378, 0.8895, 0.7403], ["H", "2i", 0.0453, 0.304, 0.9074], ["H", "2i", 0.0586, 0.4013, 0.3188], ["H", "2i", -0.0093, 0.9224, 0.044], ["H", "2i", 0.1121, 0.0323, 0.7401], ["H", "2i", 0.1903, -0.0072, 0.3979], ["H", "2i", 0.2643, 0.4261, 0.0159], ["H", "2i", 0.2679, 0.2581, -0.0028], ["H", "2i", 0.2687, 0.3415, 0.4013], ["H", "2i", 0.2545, 0.5157, 0.4418], ["H", "2i", 0.2253, 0.8787, 0.1275], ["H", "2i", 0.3471, 0.1489, 0.4367], ["H", "2i", 0.2808, 0.9312, 0.798], ["H", "2i", 0.2983, 0.9836, 0.0671], ["H", "2i", 0.3498, 0.0848, 0.5351], ["H", "2i", 0.3375, 0.2582, 0.7821], ["H", "2i", 0.3401, 0.4336, 0.8352], ["H", "2i", 0.3992, 0.6402, 0.1217], ["O", "2i", 0.1831, 0.7911, 0.2573], ["O", "2i", 0.2023, 0.7246, 0.3934], ["O", "2i", 0.3339, 0.2053, 0.2098], ["O", "2i", 0.3867, 0.675, 0.8216], ["N", "2i", 0.0135, 0.2063, 0.5905], ["N", "2i", 0.4296, 0.4257, 0.3169], ["N", "2i", 0.3716, 0.798, 0.9106], ["N", "2i", 0.4505, 0.6442, 0.2777], ["S", "2i", 0.0461, 0.6274, 0.9167], ["S", "2i", 0.2157, 0.8285, 0.6102], ["S", "2i", 0.3983, 0.4315, 0.6458]], "relaxed_in": "r²SCAN+rVV10", "starting_structure": "a measured one from the Crystallography Open Database"}, "ground_state": {"method": "r²SCAN+rVV10", "program": "dft", "energy_above_hull_meV_per_atom": 290, "magnetic_order": "none"}, "notes_on_the_results": {"notes": ["The remaining notes are on the crystal's structure and ground state.", "Its volume ends 7% smaller than in the measured structure from which it began. The calculation leaves out thermal and zero-point expansion."], "on_the_method": {"known_error": "We have no test on crystals of molecules or on bands as narrow as its electrons' and holes', whose masses depend strongly on the functional, and whose real carriers often hop as small polarons."}}, "run_times": {"this_property": ["r²SCAN+rVV10 single point with band energies, 5 runs (78 atoms, 16 k-points): from 19 s (bands at 37 k-points) to 82 s (bands at 320 k-points) on 16 vCPUs, summing to 4.6 min.", "BoltzTraP2, band interpolation and Boltzmann transport (78 atoms, 10 bands, 549 irreducible k-points): 5 s on 4 vCPUs (AMD EPYC).", "Together these used 74 vCPU-minutes."]}}